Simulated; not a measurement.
{"formula": "Ba2CuAlF9", "space_group": "P2_1", "property": "dielectric response", "method": {"name": "r²SCAN finite displacements for the vibrations and the Born charges, by forces and Berry phases, and HSE06 perturbation theory for the electronic permittivity, at 0 K, in its magnetic order", "program": "dft", "known_error": "In our tests of this method on magnetic insulators in which HSE06 gave a value, most of them with a U, the electronic permittivity was typically 5% from the measured one (12 crystals, whose mean errors reached 10%), and the static one typically 7% (15, many measured at room temperature, whose mean errors reached 21%)."}, "notes": ["Perturbation theory here doesn't take r²SCAN with spin, so the electronic permittivity is HSE06's, on the same structure.", "The indices and the reflectance, at normal incidence, hold well below the gap and above the vibrations, and the polarisability is by Clausius and Mossotti's relation. A single permittivity is a mean over directions, and the single index and the reflectance follow from the mean electronic permittivity. The principal indices are listed lowest first, and the birefringence is their spread.", "Tensors have x along a and y in the plane of a and b, and a Born tensor is that of the atom at its site's listed position, with a row for each direction of the field. An element's sites are numbered in the structure's order.", "The listed frequencies are harmonic, at Γ and transverse, with each degenerate set given once, and a negative one is imaginary. Stability away from Γ wasn't calculated.", "The remaining notes are on the crystal's structure and ground state.", "r²SCAN can choose the wrong magnetic order, or give one to a crystal that really has none."], "caution": "Some of these results are doubtful; see the notes after them.", "values": {"static_permittivity": null, "electronic_permittivity": 2.27, "ionic_permittivity": null, "refractive_index": 1.51, "principal_refractive_indices": [1.501, 1.507, 1.515], "birefringence": 0.014, "reflectance_below_the_gap": 0.041, "electronic_polarisability_Å3_per_formula_unit": 12.9, "static_permittivity_tensor": null, "electronic_permittivity_tensor": [[2.29, 0, 0], [0, 2.27, 0], [0, 0, 2.25]], "born_charges_e": [{"site": "Ba1", "mean": 2.64, "tensor": [[2.45, 0.02, 0.01], [0.03, 2.86, 0], [0.02, -0.08, 2.61]]}, {"site": "Ba2", "mean": 2.69, "tensor": [[2.84, 0, 0.01], [0.01, 2.54, -0.21], [-0.01, -0.11, 2.69]]}, {"site": "Cu", "mean": 2.0, "tensor": [[2.23, 0.01, 0.03], [0, 1.85, -0.08], [0.03, -0.14, 1.92]]}, {"site": "Al", "mean": 2.93, "tensor": [[2.95, 0.01, 0], [0.01, 3.01, 0], [0, 0.13, 2.83]]}, {"site": "F1", "mean": -1.1, "tensor": [[-1.19, 0.22, 0.02], [0.12, -1.03, -0.02], [0.02, 0.01, -1.09]]}, {"site": "F2", "mean": -1.15, "tensor": [[-1.26, 0.32, 0.06], [0.29, -1.23, -0.11], [0.17, -0.19, -0.97]]}, {"site": "F3", "mean": -1.12, "tensor": [[-1.08, -0.04, 0.11], [-0.08, -1.22, 0.01], [0.09, -0.02, -1.04]]}, {"site": "F4", "mean": -1.22, "tensor": [[-1.1, 0.03, -0.06], [0.04, -1.43, -0.24], [-0.06, -0.19, -1.13]]}, {"site": "F5", "mean": -1.19, "tensor": [[-1.34, 0, -0.01], [0, -0.86, -0.16], [0, -0.14, -1.39]]}, {"site": "F6", "mean": -1.08, "tensor": [[-0.92, 0.02, 0.01], [0.01, -1.01, -0.15], [0, -0.19, -1.31]]}, {"site": "F7", "mean": -1.16, "tensor": [[-1.27, 0.35, -0.08], [0.32, -1.23, 0.14], [-0.16, 0.21, -0.97]]}, {"site": "F8", "mean": -1.12, "tensor": [[-1.09, -0.04, -0.11], [-0.07, -1.23, -0.01], [-0.08, 0.02, -1.04]]}, {"site": "F9", "mean": -1.12, "tensor": [[-1.24, 0.23, 0.01], [0.13, -1.02, 0.02], [-0.03, 0.02, -1.11]]}], "infrared_active_frequencies_cm-1": [-30, 40, 58, 62, 70, 76, 76, 78, 79, 86, 91, 102, 106, 113, 113, 116, 117, 124, 126, 128, 129, 137, 138, 140, 146, 151, 153, 156, 162, 172, 182, 203, 209, 213, 216, 224, 226, 228, 232, 234, 240, 253, 255, 286, 294, 320, 320, 328, 332, 335, 341, 346, 352, 361, 374, 376, 382, 383, 386, 396, 396, 429, 454, 457, 463, 509, 512, 543, 555, 575, 578, 598, 608, 653, 669], "permittivity_that_each_adds": null, "other_optical_frequencies_cm-1": [], "highest_polar_longitudinal_frequency_cm-1": 701}, "structure": {"cell": {"a": 5.392, "b": 7.313, "c": 9.203, "beta": 90.46}, "sites": [["Ba", "2a", 0.2423, 0, 0.0565], ["Ba", "2a", 0.2497, 0.2256, 0.5838], ["Cu", "2a", 0.2497, 0.5163, 0.2327], ["Al", "2a", 0.2541, 0.7053, 0.6727], ["F", "2a", 0.0059, 0.6821, 0.1732], ["F", "2a", 0.0147, 0.8877, 0.6535], ["F", "2a", 0.0136, 0.5384, 0.6737], ["F", "2a", 0.2284, 0.3593, 0.0516], ["F", "2a", 0.25, 0.6976, 0.4749], ["F", "2a", 0.2632, 0.7262, 0.8621], ["F", "2a", 0.5061, 0.3868, 0.3482], ["F", "2a", 0.5062, 0.037, 0.3288], ["F", "2a", 0.5021, 0.1779, 0.8296]], "relaxed_in": "r²SCAN", "starting_structure": "a calculated one from the Materials Project"}, "ground_state": {"method": "r²SCAN", "program": "dft", "energy_above_hull_meV_per_atom": 18, "magnetic_order": "ferromagnetic", "kind_of_order_is_decided_in_this_method": false}, "notes_on_the_results": {"notes": ["The static permittivity is too unsure to count as a result. A vibration at Γ is imaginary, at 30i cm⁻¹, so in r²SCAN the crystal would distort, unless zero-point motion or heat holds it. The ions' response holds only at a minimum. Moving the atoms along the vibration at 30i cm⁻¹ would lower the space group to P1. From the electrons and the real vibrations alone, the static permittivity would be 8.65 along b, and from 6.98 to 8.27 in the plane of a and c, with a mean of 7.97. That leaves out a polar vibration that came out imaginary or at zero, so a real crystal's value may be far higher for a field along that vibration's dipole.", "The lowest optical vibration's kinetic energy is 57% F and 41% Ba, and the highest one's 56% Al and 44% F.", "By site, the lowest vibration's kinetic energy is 40% Ba1, 23% F4 and 17% F6.", "Where the gap without exact exchange is narrow or closed, as it is here, HSE06's electronic permittivity can be far off.", "For comparison, the crystal was relaxed again and calculated wholly in PBEsol, with a U of 7 eV on Cu. Its volume there is 0.6% smaller. Its gap on the k-mesh is then 2.83 eV. That gives a mean electronic permittivity of 2.49 and no firm static one, with the lowest vibration at 29 cm⁻¹. That relaxation, and any run in PBEsol with phonons or Berry phases, count in this record's times, but not in its values.", "The remaining notes are on the crystal's structure and ground state.", "The magnetic order is undecided, since the lowest states are too close to rank with confidence.", "The gap depends on the order: in r²SCAN and on the same k-points, another state, with opposed spins and no net moment, has a gap that is 0.12 eV wider.", "Without a U, the gap in r²SCAN of a compound with moments on an open d shell can be several times too narrow."]}, "run_times": {"this_property": ["r²SCAN finite-difference Γ-point phonons with their ground state, 2 runs (26 atoms, spin-polarised): 14 min (72 k-points) and 39 min (240 k-points) on 16 vCPUs (AMD EPYC).", "r²SCAN single point with Berry-phase polarisation, 79 runs (26 atoms, 140 k-points, spin-polarised): 29 s to 2.8 min each on 16 vCPUs, summing to 1.9 h.", "HSE06 single point (26 atoms, 24 k-points, spin-polarised): 2.3 min on 16 vCPUs (Intel Xeon).", "HSE06 DFPT permittivity and Born charges with their ground state (26 atoms, 24 k-points, further k-points of its own for the field's response, spin-polarised): 8.3 min on 32 vCPUs (Intel Xeon).", "PBEsol+U single point, 2 runs (26 atoms, 36 k-points, spin-polarised): 64 to 69 s each on 4 vCPUs (Intel Xeon).", "PBEsol+U single point (26 atoms, 112 k-points, spin-polarised): 45 s on 16 vCPUs (Intel Xeon).", "PBEsol+U search for the lowest filling of the orbitals (26 atoms, 8 k-points, spin-polarised, light settings): 5.6 min on 4 vCPUs (Intel Xeon).", "PBEsol+U relaxation (26 atoms, 36 k-points, spin-polarised, 10 steps): 53 s on 16 vCPUs (Intel Xeon).", "PBEsol+U single point with band energies, 2 runs (26 atoms, 112 k-points, spin-polarised): 54 s (bands at 29 k-points) and 79 s (bands at 77 k-points) on 16 vCPUs (Intel Xeon).", "PBEsol+U DFPT Γ-point phonons, permittivity and Born charges with their ground state (26 atoms, 54 k-points, further k-points of its own for the field's response, spin-polarised): 8.1 min on 16 vCPUs (Intel Xeon).", "Together these used 53 vCPU-hours."]}}